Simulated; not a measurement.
{"material": "amorphous SiO₂/largely crystalline HfO₂ with an oxide layer of 50% Be and 50% Ce", "family": "dipole layers between amorphous silica and largely crystalline hafnia", "design": {"dopant": "Be", "codopant": "Ce", "share": 50}, "added_cations_1e14_per_cm2": {"Be": 3.63, "Ce": 3.63}, "method": "Learned potentials made this structure. NEP89 quenched the two films, and PET-MAD relaxed them, and then, with every mass set to 25 u, melted the middle of the stack at 5000 K, held it at 3200 K for 4.5 ps, cooled it to 1400 K in 9 ps and then to 100 K, and relaxed it. r²SCAN at 500 eV (PAW, Γ point, dipole correction) then relaxed it for up to 12 steps, towards 0.12 eV/Å. Atoms tagged 0 stayed where the potentials put them, and those tagged 2 moved as one body. The undoped stacks' and crystalline oxides' values were calculated beforehand in the DFT code, with the same PAW files. A threshold shift is the vacuum step of a blank, which is the same stack with a layer of HfO₂, less this stack's.", "check_against_measurements": "This method missed its check: for six elements, differences between mean shifts were 0.32 V off, where 0.25 was allowed and predicting no change gives 0.44. That supports a large change's direction, and not its size. The other quantities are unchecked. No measured shift was compared for Be. No measured shift was compared for Ce.", "limits": "There is no silicon channel, gate metal or fixed charge, and the layer was put at the interface by hand. The potentials have no explicit long-range electrostatics. PET-MAD's energies favour large dipoles more than r²SCAN's do, so it probably exaggerates differences between layers. The slab's free faces can set its gap. The melt's height is fixed by an assumed volume for each oxide, which the added thickness mostly repeats.", "note": "This is one small glass. Its step scatters from glass to glass by 0.6 to 1.2 V, depending on the layer, so only the mean of many is a prediction. A state's shares are as the DFT code divides it among the atoms, and another division would give other shares.", "zero_of_the_shifts": "The blank only adds HfO₂ to HfO₂, which should shift nothing, yet its vacuum step lies 0.26 ± 0.05 V from that of the stack with no layer, for an unknown cause. So the zero of these shifts is unsure by about that much, and those from the blank were mostly more negative than the measured ones.", "threshold_shift_of_all_cells_V": {"mean": -0.338, "standard_error": 0.061, "cells": 125, "mean_from_the_stack_with_no_layer": -0.088}, "r2SCAN": {"vacuum_step_hafnia_less_silica_eV": -1.587, "slab_gap_eV": 1.462, "highest_filled_state_shares": {"Si": 0.02, "O": 0.94, "Hf": 0.0, "Be": 0.02, "Ce": 0.02}, "lowest_empty_state_shares": {"Si": 0.0, "O": 0.03, "Hf": 0.0, "Be": 0.0, "Ce": 0.97}, "threshold_shift_V": 0.059, "largest_force_left_eV_per_angstrom": 0.15, "dopants": {"Be": {"effective_coordination_number": 3.18, "oxygen_bond_angstrom": 1.563, "share_of_its_oxygens_on_Si": 0.45, "share_of_its_oxygens_on_Hf": 0.55}, "Ce": {"effective_coordination_number": 4.91, "oxygen_bond_angstrom": 2.233, "share_of_its_oxygens_on_Si": 0.45, "share_of_its_oxygens_on_Hf": 0.65}}, "Si_O_Si_bridges": 40, "oxygens_on_one_Si": 16, "O_O_bonds": 0}, "structure_from_the_learned_potentials": {"cell_angstrom": [10.5, 10.5, 29.0], "elements": "Si O O O O O O O O O Si O Si O O Si Si Si O O O O Si O O O O O Si O O Si O O O Si Si O O O O O O O O Si O Si O O Si Si Si O Si Si Si Si O O Si O O Si O O O Si O O Si O O O Hf Hf Hf O O Hf Hf O O O O Hf O O O Hf O O Hf O O O Hf O O Hf Hf Hf O Hf O O O O Hf O Hf O O O Hf Hf O O O O Hf O Hf O Hf O O O O Hf O O O O O O O Hf O O O O Hf Hf O Be O Ce O Be O O O Ce Be O O Ce Be O Ce O O O", "tags": "10111111100010110000100100100100111111000100100010111111100011001100011121121111111122221112121212122121122122222111212221212212122211211121122211111111111111111111", "positions_angstrom": [[5.704, 10.469, 15.972], [1.604, 3.578, 8.864], [9.126, 1.672, 9.744], [0.88, 2.474, 11.051], [0.266, 7.906, 10.481], [7.849, 10.005, 10.359], [8.995, 2.568, 19.982], [6.868, 5.689, 12.668], [3.433, 7.715, 8.398], [5.848, 6.997, 9.227], [1.526, 3.075, 7.331], [8.261, 9.441, 5.599], [6.707, 10.183, 11.549], [1.726, 1.472, 7.265], [1.374, 2.318, 15.59], [8.857, 0.668, 13.566], [8.939, 3.014, 6.246], [4.393, 4.19, 7.273], [9.164, 0.213, 7.723], [5.529, 4.785, 6.214], [7.485, 10.468, 13.017], [5.599, 0.946, 6.428], [9.341, 0.075, 6.105], [9.439, 1.551, 12.369], [7.541, 5.536, 7.784], [2.897, 3.779, 6.667], [5.642, 3.425, 11.653], [0.413, 10.182, 5.843], [8.28, 0.438, 9.043], [10.116, 5.788, 11.9], [4.138, 5.215, 8.505], [7.196, 8.347, 6.232], [8.753, 7.924, 12.292], [7.196, 9.841, 16.162], [0.268, 10.468, 10.676], [10.182, 1.43, 10.943], [1.122, 9.159, 11.074], [3.897, 3.827, 17.419], [1.435, 9.415, 8.083], [3.192, 10.084, 6.195], [8.231, 4.339, 5.542], [5.571, 0.834, 11.396], [5.116, 2.912, 7.968], [6.744, 0.899, 8.758], [8.441, 6.746, 9.933], [7.1, 5.345, 6.224], [7.702, 2.66, 7.269], [7.386, 6.855, 8.728], [2.609, 9.332, 10.38], [7.171, 6.848, 5.544], [2.128, 3.192, 10.358], [4.297, 6.633, 9.228], [4.617, 2.127, 11.689], [4.745, 9.484, 15.119], [3.002, 9.208, 8.835], [9.523, 7.048, 11.118], [8.045, 8.561, 16.684], [1.708, 10.411, 6.827], [7.702, 8.119, 7.761], [9.097, 1.572, 5.454], [5.739, 4.562, 12.809], [2.396, 4.535, 11.178], [4.488, 10.1, 8.424], [6.295, 1.896, 7.566], [1.332, 9.041, 12.629], [5.848, 3.821, 14.261], [5.653, 8.899, 6.249], [4.717, 10.113, 6.815], [10.487, 3.394, 6.756], [3.483, 2.282, 10.505], [3.133, 5.751, 11.899], [3.762, 6.666, 10.742], [4.61, 5.914, 23.546], [1.58, 7.815, 17.909], [3.875, 5.909, 16.986], [6.049, 9.417, 22.019], [3.176, 9.007, 16.339], [8.429, 4.651, 15.433], [5.773, 1.5, 15.472], [8.812, 0.52, 19.694], [2.87, 7.868, 19.434], [6.26, 9.417, 19.936], [5.78, 2.45, 19.977], [6.774, 3.64, 17.174], [2.169, 5.916, 23.495], [0.799, 2.416, 22.014], [9.861, 9.416, 23.546], [4.934, 0.667, 21.728], [3.47, 5.814, 19.205], [2.886, 3.81, 19.175], [10.413, 0.689, 18.522], [10.183, 7.666, 21.731], [1.87, 0.581, 19.339], [4.936, 7.665, 21.732], [4.096, 7.867, 17.795], [10.185, 4.167, 21.73], [7.252, 2.999, 15.383], [2.169, 2.416, 23.487], [7.524, 7.746, 18.05], [8.715, 4.164, 23.123], [6.052, 2.416, 22.024], [7.336, 3.14, 19.008], [9.861, 5.915, 23.546], [10.258, 7.685, 18.648], [3.574, 9.758, 19.672], [4.935, 4.165, 21.732], [2.21, 0.664, 21.532], [4.879, 0.015, 17.373], [0.8, 5.917, 22.02], [2.169, 9.42, 23.492], [3.463, 4.164, 23.12], [7.42, 2.419, 23.502], [7.463, 4.161, 21.539], [1.554, 9.581, 15.22], [10.16, 4.207, 19.207], [7.657, 5.7, 17.035], [7.462, 0.671, 21.539], [1.059, 9.21, 19.936], [7.462, 7.666, 21.538], [4.61, 9.415, 23.543], [3.463, 0.664, 23.117], [8.906, 9.005, 19.696], [6.049, 5.915, 22.022], [5.728, 5.975, 16.562], [3.464, 7.664, 23.121], [7.419, 9.419, 23.492], [9.764, 6.102, 17.445], [2.213, 4.167, 21.533], [2.978, 7.165, 15.547], [8.714, 7.665, 23.122], [9.863, 2.414, 23.543], [10.183, 0.665, 21.728], [3.486, 1.828, 19.228], [8.061, 5.025, 19.008], [4.61, 2.413, 23.546], [1.116, 2.633, 19.886], [2.098, 6.402, 12.935], [5.166, 0.533, 19.256], [7.42, 5.917, 23.494], [0.545, 5.897, 14.589], [9.56, 3.278, 17.485], [2.212, 7.665, 21.537], [0.8, 9.416, 22.018], [8.715, 0.665, 23.122], [4.314, 5.316, 12.904], [2.21, 6.186, 14.573], [6.032, 8.753, 11.877], [0.283, 0.525, 16.301], [9.57, 8.995, 17.022], [0.766, 9.433, 13.913], [2.173, 0.091, 17.401], [9.884, 10.104, 14.195], [0.365, 6.064, 19.911], [3.592, 2.829, 15.196], [0.564, 6.016, 13.027], [1.362, 4.393, 18.03], [7.309, 1.042, 18.541], [0.2, 4.401, 16.013], [7.442, 8.458, 19.533], [3.861, 2.158, 13.148], [7.047, 7.674, 13.393], [2.786, 4.774, 15.294], [8.657, 1.675, 14.838], [7.902, 7.391, 15.574]]}, "structure_after_r2SCAN": {"cell_angstrom": [10.5, 10.5, 29.0], "elements": "Si O O O O O O O O O Si O Si O O Si Si Si O O O O Si O O O O O Si O O Si O O O Si Si O O O O O O O O Si O Si O O Si Si Si O Si Si Si Si O O Si O O Si O O O Si O O Si O O O Hf Hf Hf O O Hf Hf O O O O Hf O O O Hf O O Hf O O O Hf O O Hf Hf Hf O Hf O O O O Hf O Hf O O O Hf Hf O O O O Hf O Hf O Hf O O O O Hf O O O O O O O Hf O O O O Hf Hf O Be O Ce O Be O O O Ce Be O O Ce Be O Ce O O O", "tags": "10111111100010110000100100100100111111000100100010111111100011001100011121121111111122221112121212122121122122222111212221212212122211211121122211111111111111111111", "positions_angstrom": [[5.516, 10.016, 15.827], [1.604, 3.578, 8.864], [9.149, 1.6, 9.813], [0.82, 2.612, 11.088], [0.167, 8.037, 10.303], [7.847, 9.885, 10.274], [8.823, 2.089, 19.823], [7.178, 4.934, 12.475], [3.447, 7.726, 8.332], [5.848, 6.997, 9.227], [1.526, 3.075, 7.331], [8.261, 9.441, 5.599], [6.71, 9.938, 11.481], [1.726, 1.472, 7.265], [1.263, 1.882, 15.438], [8.847, 0.491, 13.467], [8.939, 3.014, 6.246], [4.393, 4.19, 7.273], [9.164, 0.213, 7.723], [5.529, 4.785, 6.214], [7.457, 10.438, 12.87], [5.599, 0.946, 6.428], [9.341, 0.075, 6.105], [9.438, 1.59, 12.452], [7.541, 5.536, 7.784], [2.897, 3.779, 6.667], [5.46, 3.007, 11.498], [0.413, 10.182, 5.843], [8.28, 0.438, 9.043], [10.408, 5.712, 11.557], [4.138, 5.215, 8.505], [7.196, 8.347, 6.232], [8.846, 7.608, 12.319], [7.0, 9.366, 15.983], [0.414, 10.543, 10.912], [10.204, 1.466, 11.029], [1.15, 9.113, 11.041], [3.75, 3.34, 17.298], [1.435, 9.415, 8.083], [3.192, 10.084, 6.195], [8.231, 4.339, 5.542], [5.417, 0.413, 11.282], [5.116, 2.912, 7.968], [6.744, 0.899, 8.758], [8.425, 6.7, 9.933], [7.1, 5.345, 6.224], [7.702, 2.66, 7.269], [7.386, 6.855, 8.728], [2.629, 9.303, 10.355], [7.171, 6.848, 5.544], [2.154, 3.061, 10.311], [4.288, 6.648, 9.182], [4.451, 1.698, 11.549], [4.486, 9.103, 14.984], [3.012, 9.21, 8.809], [9.631, 6.987, 10.997], [7.866, 8.093, 16.49], [1.708, 10.411, 6.827], [7.702, 8.119, 7.761], [9.097, 1.572, 5.454], [5.812, 4.1, 12.629], [2.821, 4.27, 11.116], [4.488, 10.1, 8.424], [6.295, 1.896, 7.566], [1.361, 8.662, 12.54], [5.727, 3.376, 14.083], [5.653, 8.899, 6.249], [4.717, 10.113, 6.815], [10.487, 3.394, 6.756], [3.307, 1.888, 10.372], [3.35, 5.601, 11.814], [3.683, 6.675, 10.674], [4.412, 5.417, 23.403], [1.428, 7.357, 17.774], [3.759, 5.43, 16.88], [5.851, 8.92, 21.876], [2.998, 8.537, 16.259], [8.275, 4.205, 15.28], [5.625, 1.054, 15.339], [8.623, 0.044, 19.571], [2.706, 7.367, 19.318], [6.079, 8.93, 19.783], [5.588, 1.982, 19.841], [6.636, 3.181, 17.043], [1.97, 5.419, 23.352], [0.6, 1.919, 21.871], [9.663, 8.919, 23.403], [4.736, 0.17, 21.585], [3.329, 5.314, 19.09], [2.717, 3.321, 19.033], [10.231, 0.196, 18.394], [9.985, 7.169, 21.588], [1.685, 0.092, 19.211], [4.737, 7.168, 21.59], [3.949, 7.385, 17.7], [9.986, 3.67, 21.587], [7.097, 2.552, 15.266], [1.97, 1.919, 23.344], [7.344, 7.285, 17.858], [8.517, 3.667, 22.98], [5.854, 1.919, 21.881], [7.157, 2.673, 18.897], [9.663, 5.418, 23.403], [10.101, 7.224, 18.504], [3.384, 9.27, 19.53], [4.736, 3.668, 21.589], [2.012, 0.166, 21.389], [4.721, -0.441, 17.244], [0.602, 5.42, 21.877], [1.97, 8.922, 23.35], [3.264, 3.666, 22.977], [7.221, 1.921, 23.359], [7.264, 3.664, 21.396], [1.354, 9.069, 15.154], [10.01, 3.723, 19.034], [7.523, 5.231, 16.899], [7.264, 0.174, 21.396], [0.861, 8.706, 19.788], [7.263, 7.168, 21.395], [4.411, 8.918, 23.4], [3.264, 0.167, 22.975], [8.716, 8.521, 19.534], [5.851, 5.417, 21.879], [5.597, 5.5, 16.434], [3.265, 7.167, 22.978], [7.221, 8.922, 23.35], [9.621, 5.638, 17.271], [2.014, 3.67, 21.39], [2.847, 6.684, 15.486], [8.516, 7.168, 22.979], [9.665, 1.917, 23.4], [9.985, 0.168, 21.585], [3.3, 1.335, 19.094], [7.93, 4.547, 18.86], [4.412, 1.916, 23.403], [0.934, 2.154, 19.732], [2.265, 6.033, 12.897], [4.978, 0.057, 19.128], [7.221, 5.42, 23.352], [0.527, 5.406, 14.345], [9.422, 2.81, 17.3], [2.014, 7.168, 21.394], [0.601, 8.919, 21.875], [8.517, 0.168, 22.979], [4.728, 5.335, 12.648], [2.177, 5.702, 14.475], [6.209, 8.442, 11.86], [0.109, 0.072, 16.185], [9.384, 8.539, 16.845], [0.7, 9.066, 13.779], [2.01, -0.334, 17.264], [9.884, 9.869, 13.944], [0.199, 5.586, 19.751], [3.431, 2.323, 15.076], [0.71, 5.716, 12.814], [1.216, 3.92, 17.861], [7.135, 0.582, 18.411], [0.037, 3.95, 15.818], [7.253, 8.006, 19.329], [3.699, 1.716, 13.006], [7.068, 6.974, 13.125], [2.797, 4.303, 15.095], [8.611, 1.287, 14.883], [7.742, 6.923, 15.379]]}, "run_times": ["melt and quench of 2 cells with the learned potential PET-MAD, 64 runs (164 atoms): 2,115 to 5,025 s each on 4 vCPUs (AMD EPYC, Intel Xeon).", "r²SCAN relaxation, 128 runs (164 atoms): 393 to 2,494 s each on 16 vCPUs (AMD EPYC, Intel Xeon).", "HSE06 single point, 4 runs (164 atoms): 397 to 763 s each on 16 vCPUs (AMD EPYC)."]}